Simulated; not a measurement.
{"formula": "RhPt2Zn3", "space_group": "P4/mmm", "property": "optical response and colour of a metal", "method": {"name": "r²SCAN", "program": "dft", "known_error": "In our tests on 21 metals, its reflectance near 633 nm missed the measured one by 4 percentage points in the median, but by 19 to 28 in copper, TiN and AuAl₂, and in an earlier test by 38 in VN."}, "notes": ["The spectrum is that of independent particles, without local fields or spin–orbit coupling. The free electrons' damping isn't calculated, but taken as 0.1 eV. The transitions between bands are smeared by 0.1 eV, and their lifetimes, which would smooth peaks and dips, are left out.", "A reflectance is a flat surface's at normal incidence, and the colour is that of its mirror reflection in daylight. They and ε are means over polarisations. The film is free-standing and has that mean ε, and the sunlight is AM1.5G. The sphere is far smaller than the wavelength, and a value for a range is a mean over photon energy.", "The lowest plasmon is taken as the first energy at which ε₁ rises through zero with an ε₂ under 2, or under 5 if that zero is sharp. The strongest peak of energy loss can lie far higher. Over 8 eV ε₁ often grazes zero, so the plasmon can be many eV wide, and another zero could have counted. Its energy hasn't been tested against measurement."], "structure": {"cell": {"a": 3.033, "c": 8.997}, "sites": [["Rh", "1a", 0, 0, 0], ["Pt", "2g", 0, 0, 0.3313], ["Zn", "1d", 0.5, 0.5, 0.5], ["Zn", "2h", 0.5, 0.5, 0.1584]], "relaxed_in": "r²SCAN", "starting_structure": "a calculated one from the Alexandria database"}, "values": {"unscreened_plasma_energy_of_free_electrons_eV": 5.28, "least_unscreened_plasma_energy_over_polarisations_eV": 4.93, "polarisation_of_plasmon_and_onset": "none, as they are those of the mean ε", "lowest_plasmon_eV": 19.53, "interband_onset_eV": null, "reflectance_percent": {"450 nm": 51, "550 nm": 59, "633 nm": 59, "650 nm": 59}, "permittivity_at_633_nm": {"ε1": -4.9, "ε2": 20}, "interband_ε2": {"0.5 eV": 47, "0.75 eV": 39, "1 eV": 30, "1.25 eV": 28, "1.5 eV": 26, "2 eV": 19, "3 eV": 10, "5 eV": 6.2}, "plasmonic_quality_−ε1/ε2_at_633_nm": 0.24, "colour_CIELAB": {"L*": 81, "a*": -3, "b*": 6, "C*": 7}, "sunlight_absorbed_by_an_opaque_piece_percent": 38, "daylight_through_a_10_nm_film_percent": 24, "width_of_hyperbolic_range_eV": 0.0, "absorption_of_a_small_sphere_in_water_um2_per_um3": {"400 to 700 nm": 19, "700 to 1350 nm": 5.2}, "mean_interband_ε2_from_800_to_2500_nm": 33}, "ground_state": {"method": "r²SCAN", "program": "dft", "energy_above_hull_meV_per_atom": 22, "magnetic_order": "none"}, "notes_on_the_results": {"notes": ["The free electrons' plasma energy is 5.28 eV (5.4 across c and 4.9 along c). The mean ε₁ first rises through zero at 4.48 eV, but with an ε₂ of 5.7 that is too damped to count as a plasmon. The lowest zero that is sharp, or has little loss, is the plasmon at 19.53 eV.", "Up to 8 eV, the mean ε₂ of the transitions between bands has a local peak of 7.4 at 5.9 eV. It is already over 1 at 0.3 eV, the lowest energy that is looked at, so no onset is given. A clear window, in which it stays under 1 just above the plasmon, is looked for only where the plasmon lies under 5 eV.", "At 633 nm, depending on the polarisation, it reflects 61% across c and 54% along c, a contrast of 8 points by the unrounded values.", "Between 0.5 and 5 eV, a small sphere of it in water absorbs with its most prominent peak at 4.40 eV, where its cross-section for each volume is 62 μm² per μm³ and ε is −1.4 + 5.8i for the polarisation that absorbs most. The sphere's plasmon needs ε₁ near −3.5 and a small ε₂.", "From 4.37 eV to 4.79 eV, ε₁ is negative for one polarisation and positive for another, and that is the widest of several such stretches. But to count as hyperbolic it has to be larger in size than ε₂ in both, and no such range is 0.05 eV wide. Within that stretch it comes nearest at 4.52 eV, where ε is 0.64 + 5.6i across c and −0.66 + 5.5i along c."]}, "run_times": {"this_property": ["r²SCAN single point with independent-particle optics (6 atoms, 726 k-points, 363-point k-mesh for the optics, 88 bands, k·p interpolation between the k-points): 74 s on 4 vCPUs (AMD EPYC)."]}}